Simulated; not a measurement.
{"formula": "V2Ru3Si", "space_group": "Cmmm", "property": "band gap", "method": {"name": "HSE06, without phonons or spin–orbit coupling", "program": "dft", "known_error": "In our tests HSE06 closed several narrow gaps, of up to 0.3 eV, and an optical one of 0.75 eV. A zero can also be false where the real crystal has a lower symmetry."}, "notes": ["The remaining notes are on the crystal's structure and ground state.", "r²SCAN can give a metal moments that are too large, or that the real one lacks, and can choose the wrong order."], "structure": {"cell": {"a": 4.172, "b": 12.523, "c": 5.987}, "sites": [["V", "2a", 0, 0, 0], ["V", "2d", 0, 0, 0.5], ["V", "4i", 0, 0.3333, 0], ["Ru", "4l", 0, 0.5, 0.2578], ["Ru", "8n", 0, 0.1694, 0.2615], ["Si", "4j", 0, 0.337, 0.5]], "relaxed_in": "r²SCAN", "starting_structure": "a calculated one from the Alexandria database"}, "values": {"band_gap_eV": 0.0}, "ground_state": {"method": "r²SCAN", "program": "dft", "energy_above_hull_meV_per_atom": 23, "band_gap_eV": 0.0, "magnetic_order": "ferromagnetic"}, "notes_on_the_results": {"notes": ["Neither spin has a gap at the Fermi level in HSE06."]}, "run_times": {"this_property": ["HSE06 single point with band energies (12 atoms, 135 k-points, bands at 12 k-points, spin-polarised): 2.2 min on 16 vCPUs (AMD EPYC).", "HSE06 single point (12 atoms, 135 k-points, spin-polarised): 75 s on 16 vCPUs (AMD EPYC).", "Together these used 56 vCPU-minutes."]}}